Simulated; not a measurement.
{"formula": "V2O4(OH)", "space_group": "C2/m", "property": "effective masses", "method": {"name": "r²SCAN+U without spin–orbit coupling or phonons, as the bare bands' conductivity masses, averaged over each edge's carriers at 300 K", "program": "The DFT code and BoltzTraP2 26.3.1", "known_error": "We have no test on magnets, whose masses depend strongly on the functional and the U."}, "notes": ["A carrier's mass is the harmonic mean over directions.", "The distance to the next band is the least at one k-point, among the states within 0.1 eV of the edge.", "A density-of-states mass is that of one band with both spins which would hold as many carriers.", "The moments are held in their order, which a real crystal may have lost at 300 K. Another order, even of nearly the same energy, can halve or double a heavy mass.", "These masses can depend strongly on the U, and with the same U two codes differed by a quarter in one of our tests. Real carriers in such a crystal may hop as small polarons, which are left out.", "Coordinates of k are in the reciprocal axes of the conventional cell.", "The remaining notes are on the crystal's structure and ground state.", "r²SCAN+U can choose the wrong magnetic order, or give one to a crystal that really has none.", "A U can give moments to a compound with one d electron that really has none, as it does the metal SrVO₃, and VO₂, whose ions really pair."], "caution": "Some of these results are doubtful; see the notes after them.", "values": {"electron_mass_mₑ": 1.5, "electron_masses_by_direction_mₑ": {"along b": 0.55, "at 3° from a": 6.0, "at 3° from the normal to the ab plane": 23}, "electron_density_of_states_mass_mₑ": 1.7, "effective_density_of_conduction_states_at_300_K_per_cm3": 5.8e+19, "conduction_bottom_at": "zone-boundary point k = (1, 0, 0)", "distance_to_the_next_conduction_band_of_its_spin_eV": 0.19, "distance_to_the_conduction_bottom_of_the_other_spin_eV": 0.84, "hole_mass_mₑ": 2.7, "hole_masses_by_direction_mₑ": {"along b": 1.2, "at 2° from a": 3.9, "at 2° from the normal to the ab plane": 34}, "hole_density_of_states_mass_mₑ": 2.1, "effective_density_of_valence_states_at_300_K_per_cm3": 7.7e+19, "valence_top_at": "zone-boundary point k = (1, 0, −0.5)", "distance_to_the_next_valence_band_of_its_spin_eV": 0.41, "distance_to_the_valence_top_of_the_other_spin_eV": 1.49}, "structure": {"cell": {"a": 10.189, "b": 3.574, "c": 10.361, "beta": 97.08}, "sites": [["V", "4i", 0.1469, 0, 0.0583], ["V", "4i", 0.1871, 0, 0.3851], ["O", "4i", 0.0213, 0, 0.8895], ["O", "4i", 0.0293, 0, 0.3662], ["O", "4i", 0.2335, 0, 0.23], ["O", "4i", 0.2682, 0, 0.5724], ["O", "4i", 0.3213, 0, 0.9668], ["H", "4i", 0.034, 0, 0.7969]], "relaxed_in": "r²SCAN+U (U = 1 eV on V)", "starting_structure": "a calculated one from the Alexandria database"}, "ground_state": {"method": "r²SCAN+U", "program": "dft", "energy_above_hull_meV_per_atom": 30, "magnetic_order": "ferromagnetic", "kind_of_order_is_decided_in_this_method": false}, "notes_on_the_results": {"notes": ["The gap of these bands, 0.27 eV, is well under HSE06's, 1.71, but HSE06 can overstate the gaps of such compounds, so either may be the nearer.", "The real crystal may be a metal, without these band edges.", "The remaining notes are on the crystal's structure and ground state.", "Another structure of this formula, one from Alexandria in space group P-1, which starts out like the crystal and relaxes to a lower minimum, lies 6 meV per atom below the crystal.", "The magnetic order is undecided, since the lowest states are too close to rank with confidence."]}, "run_times": {"this_property": ["r²SCAN+U single point with band energies, 5 runs (16 atoms, 288 k-points, spin-polarised): from 19 s (bands at 82 k-points) to 28 s (bands at 320 k-points) on 16 vCPUs (Intel Xeon), summing to 2.1 min.", "BoltzTraP2, band interpolation and Boltzmann transport (16 atoms, 4 bands, 507 irreducible k-points): 6 s on 4 vCPUs (AMD EPYC).", "Together these used 34 vCPU-minutes."]}}